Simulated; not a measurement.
{"formula": "C6H10CuN8O6", "space_group": "P-1", "property": "band gap", "method": {"name": "HSE06, without phonons or spin–orbit coupling", "program": "dft", "known_error": "In our tests on nine magnetic oxides of copper, HSE06's gap was always wider than the measured one, by 1.4 eV on average."}, "notes": ["The least direct gap is taken within one spin.", "Excitations within a partly filled d shell can absorb light far below this gap.", "Coordinates of k are in the reciprocal axes of the conventional cell.", "The remaining notes are on the crystal's structure and ground state.", "r²SCAN+rVV10 can choose the wrong magnetic order, or give one to a crystal that really has none."], "caution": "The crystal's structure or ground state is in some doubt; see the notes after the results.", "values": {"band_gap_eV": 4.09, "gap_type": "between opposite spins", "valence_top_at": "zone-boundary point k = (0.5, −0.5, 0)", "conduction_bottom_at": "zone-boundary point k = (0, 0, 0.5)", "least_direct_gap_eV": 5.09, "least_direct_gap_at": "zone-boundary point k = (0.5, 0, −0.5)", "sizes_of_the_largest_moments_within_atomic_spheres_μB": {"Cu": 0.7}}, "structure": {"cell": {"a": 4.875, "b": 6.698, "c": 9.088, "alpha": 91.75, "beta": 96.91, "gamma": 109.06}, "sites": [["Cu", "1a", 0, 0, 0], ["C", "2i", 0.1068, 0.3029, 0.5325], ["C", "2i", 0.2033, 0.9287, 0.3096], ["C", "2i", 0.2848, 0.2734, 0.788], ["O", "2i", 0.1433, 0.3738, 0.41], ["O", "2i", 0.4465, 0.0588, 0.2989], ["O", "2i", 0.4905, 0.3298, 0.89], ["N", "2i", 0.0204, 0.1305, 0.8037], ["N", "2i", 0.0412, 0.7401, 0.9092], ["N", "2i", 0.1533, 0.8389, 0.4436], ["N", "2i", 0.3203, 0.3574, 0.6515], ["H", "2i", 0.0726, 0.7476, 0.8006], ["H", "2i", 0.1444, 0.3856, 0.0856], ["H", "2i", 0.2153, 0.713, 0.9686], ["H", "2i", 0.3158, 0.8805, 0.5351], ["H", "2i", 0.5212, 0.4635, 0.6367]], "relaxed_in": "r²SCAN+rVV10", "starting_structure": "a measured one from the Crystallography Open Database"}, "ground_state": {"method": "r²SCAN+rVV10", "program": "dft", "energy_above_hull_meV_per_atom": 8, "band_gap_eV": 1.82, "magnetic_order": "ferromagnetic", "kind_of_order_is_decided_in_this_method": false}, "notes_on_the_results": {"notes": ["The valence top is in the majority spin, and the conduction bottom in the other.", "The remaining notes are on the crystal's structure and ground state.", "Its volume ends 6% smaller than in the measured structure from which it began. The calculation leaves out thermal and zero-point expansion.", "The magnetic order is undecided, since the lowest states are too close to rank with confidence.", "The gap depends on the order: in r²SCAN+rVV10 and on the same k-points, another state, with opposed spins and no net moment, has a gap that is 0.07 eV wider."]}, "run_times": {"this_property": ["HSE06 single point with band energies (31 atoms, 30 k-points, bands at 6 k-points, spin-polarised): 37 s on 16 vCPUs (AMD EPYC)."]}}